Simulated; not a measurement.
{"formula": "CaAu2Si", "space_group": "Cmcm", "property": "orbital make-up of the electronic states", "method": {"name": "r²SCAN, with Löwdin's projections of the states", "program": "our DFT code", "known_error": "In our tests on 61 crystals, our DFT code and VASP agreed within 0.05 eV on a centre and 1 point on a share nine times in ten, but another choice of orbitals often changes a share by 10 to 60% of itself, and typically moves a centre by 0.1 eV, or by 0.3 for an early metal's d and 0.7 for a metal's p."}, "notes": ["Our DFT code projects the states on free atoms' orbitals, made orthogonal by Löwdin's method, and our own script averages over energy, so counts and shares are approximate.", "A shell's centre is the mean energy of the middle 80% of its filled states, over all its element's atoms, and its marks are the means around their 10% and 90% points. Its count includes its share of the bonds, so a formally empty shell has one too.", "Energies are from the Fermi level, and states are counted down to −12 eV, or −17 for Si 3p. A shell may have gaps between its marks, so its centre is a mean and needn't be a level. Weight in a distant band can pull a mark far out, and the centre too.", "Densities of states are of both spins, and are converged to about 5%, except beside narrow peaks and in dips. Those at the Fermi level are averaged over about 0.1 eV, so beside a steep edge they take in its tail.", "The rest of the states lies in shells that aren't named, such as most elements' outer s, or in no orbital, as between the atoms. Most metals' empty p shells aren't projected on, so their neighbours' counts and shares take in part of that weight.", "The empty d shell of Ca is projected on for the shares, and not for the counts.", "The d shell of Ca is wide enough to take in part of the neighbours' states, so its weight at the Fermi level can be too high.", "These states are calculated without spin–orbit coupling, which would split Au 5d."], "values": {"filled_shells": {"Au 5d": {"electrons_per_atom": 9.7, "centre_eV": -5.27, "lower_mark_eV": -6.8, "upper_mark_eV": -3.6}, "Si 3p": {"electrons_per_atom": 3.4, "centre_eV": -3.78, "lower_mark_eV": -7.1, "upper_mark_eV": -0.5}}, "states_at_the_fermi_level_per_eV_per_atom": 0.41, "mean_states_per_eV_per_atom_in_ranges_from_the_fermi_level": {"−1.5 to 0 eV": 0.36, "−0.3 to 0 eV": 0.4, "0 to 0.3 eV": 0.38, "0 to 1.5 eV": 0.39}, "shares_at_the_fermi_level_percent": {"Si 3p": 35, "Ca 3d": 21, "Au 5d": 15, "the rest": 29}, "states_at_the_fermi_level_per_eV_per_atom_of_its_element": {"Ca 3d": 0.35, "Au 5d": 0.12, "Si 3p": 0.59}}, "structure": {"cell": {"a": 4.203, "b": 18.341, "c": 4.327}, "sites": [["Ca", "4c", 0, 0.1052, 0.25], ["Au", "4c", 0, 0.4546, 0.25], ["Au", "4c", 0, 0.7487, 0.25], ["Si", "4c", 0, 0.3246, 0.25]], "relaxed_in": "r²SCAN", "starting_structure": "a calculated one from the Alexandria database"}, "ground_state": {"method": "r²SCAN", "program": "our DFT code", "energy_above_hull_meV_per_atom": 38, "magnetic_order": "none"}, "notes_on_the_results": {"notes": ["Within 1.5 eV of the Fermi level the density of states, per eV and atom and averaged over about 0.1 eV, is highest (0.42) at +0.85 eV. Within 1.5 eV of the Fermi level it is lowest (0.29) at −1.15 eV."]}, "run_times": {"this_property": ["Our DFT code, r²SCAN single point with density of states, 2 runs (8 atoms, 648 k-points, 3,840-point k-mesh for the density of states): 31 s each on 16 vCPUs (AMD EPYC).", "Of these, the runs added for the analysis of the shells (methods run: r²SCAN) used 8.3 vCPU-minutes.", "Of these, the runs added for the analysis of the Fermi level (methods run: r²SCAN) used 8.3 vCPU-minutes.", "A calculation may also rest on runs that weren't added for it."]}}